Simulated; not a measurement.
{"formula": "Eu3S4", "space_group": "I-43d", "property": "relaxed structure and ground state", "method": {"name": "vdW-DF3-opt2", "program": "VASP 6.6.1", "in_general": "The crystal is relaxed with density functional theory in VASP, a plane-wave PAW code, using vdW-DF3-opt2, a nonlocal van der Waals functional, with spin. DFT starts from a learned potential's guess (PET-MAD or PET-OMat) where that lies near the starting structure, and from the starting structure too where the guess goes far. A few collinear magnetic orders are tried wherever a moment survives, and the relaxation keeps the starting symmetry unless such an order lowers it. All this is at 0 K, for perfectly ordered crystals, without zero-point energy, spin–orbit coupling or a Hubbard U. VASP gives the energies, forces and stresses, and our own optimiser moves the atoms and the cell, with the stress corrected for the finite cutoff.", "caveats": ["The ground state's runs didn't search the filling of the open d or f shell, so a state of lower energy, perhaps with a gap, may have been missed."]}, "caution": "Some of these results are doubtful; see the notes after them.", "values": {"volume_Å3_per_atom": 21.8, "density_g_per_cm3": 6.36, "formation_energy_eV_per_atom": -2.115, "band_gap_eV": 0.0, "magnetic_order": "ferromagnetic", "net_spin_moment_μB_per_formula_unit": 19.0, "largest_atomic_spin_moment_μB": 6.43}, "structure": {"cell": {"a": 8.483}, "sites": [["Eu", "12a", 0.375, 0, 0.25], ["S", "16c", 0.0737, 0.0737, 0.0737]], "relaxed_in": "vdW-DF3-opt2", "starting_structure": "a measured one from the Crystallography Open Database", "before_relaxation": {"space_group": "I-43d", "cell": {"a": 8.527}, "sites": [["Eu", "12a", 0.375, 0, 0.25], ["S", "16c", 0.0721, 0.0721, 0.0721]]}}, "measured": ["Measured at an unlisted temperature: a = 8.527 Å (Palazzi and Jaulmes, Materials Research Bulletin 13, 1153, 1978; COD 1525042). The relaxed volume is 1.5% smaller. In the measured cell, the relaxed fractional coordinates put every atom within 0.03 Å of its measured place."], "notes_on_the_results": {"notes": ["Relaxed Eu₃S₄: space group I-43d, 14 atoms in the primitive cell, 21.80 Å³ per atom, 6.36 g/cm³", "Neighbours: Eu has 8 S (4 at 2.85 and 4 at 3.03 Å). S has 6 Eu (3 at 2.85 and 3 at 3.03 Å). The shortest Eu–Eu distance is 3.97 Å.", "Formation energy: −2.115 eV per atom, from bcc Eu (space group Im-3m, antiferromagnetic in vdW-DF3-opt2) and orthorhombic S₈ (space group Fddd).", "Magnetism: ferromagnetic, with a net moment of 19.00 μB per formula unit (μ₀M = 1.451 T). The pairs that S bridges at over 140° are Eu–S–Eu at 5.81 Å (162°). The moments within atomic spheres, whose radii are about 0.4 of each atom's shortest bond and so grow with it, are Eu 6.43, S −0.17 μB.", "This is the lowest state found from 13 collinear starts. On the structure relaxed from parallel spins, rougher runs with fewer k-points give the states these energies in meV per Eu, by the share of Eu–Eu pairs that are opposed: parallel, 0; half at 3.97 Å, half at 4.74 Å and half at 5.81 Å, +57; 2/3 at 3.97 Å, none at 4.74 Å and 2/3 at 5.81 Å, +58; half at 3.97 Å, all at 4.74 Å and half at 5.81 Å, +58. The list leaves out further states, from +61 up.", "Band gap (vdW-DF3-opt2): none, as the valence and conduction bands overlap, by at least 0.11 eV. The density of states at the Fermi level, averaged over about 0.1 eV, is 1.46 per eV per atom. Its spin polarisation is 100%, in favour of the majority spin. It is a half-metal: the minority spin has a gap of 2.72 eV, with the Fermi level 0.52 eV above the gap's lower edge. But vdW-DF3-opt2 puts europium's filled 4f states too high, which often closes a gap, and makes what is said of the two spins unreliable. The electrons here nearly fill whole bands, so the real crystal may well be a semiconductor."], "on_the_method": {"caveats": ["The density of states at the Fermi level, averaged over about 0.1 eV, is 1.46 per eV per atom. Its spin polarisation is 100%, in favour of the majority spin. It is a half-metal: the minority spin has a gap of 2.72 eV, with the Fermi level 0.52 eV above the gap's lower edge. But vdW-DF3-opt2 puts europium's filled 4f states too high, which often closes a gap, and makes what is said of the two spins unreliable."]}}, "run_times": {"this_calculation": ["VASP, vdW-DF3-opt2 single point, 18 runs (14 atoms, spin-polarised): from 64 s (3×3×3 k-mesh, light settings) to 13 min (6×6×6 k-mesh) on 16 vCPUs, summing to 75 min.", "VASP, vdW-DF3-opt2 single point, 2 runs (28 atoms, spin-polarised, light settings): 74 min (54 k-points) and 4.0 h (64 k-points) on 32 vCPUs (AMD EPYC).", "The learned potential PET-OMat, finite-difference Hessian to precondition DFT's relaxation, 3 runs (14 atoms): 9 to 11 s each on 4 vCPUs (AMD EPYC), summing to 30 s.", "VASP, vdW-DF3-opt2 relaxation, 3 runs (14 atoms, spin-polarised, 3 steps): from 6.1 min (4×4×4 k-mesh) to 24 min (6×6×6 k-mesh) on 16 vCPUs (AMD EPYC), summing to 45 min.", "VASP, vdW-DF3-opt2 single point with band energies (14 atoms, 6×6×6 k-mesh, bands at 41 k-points, spin-polarised): 9.8 min on 16 vCPUs (AMD EPYC).", "Together these used 202 vCPU-hours."]}}